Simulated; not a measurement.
{"formula": "NaMnZrS3", "space_group": "Cmcm", "property": "Bader charges", "method": {"name": "r²SCAN, with Bader's analysis of the density", "program": "our DFT code", "known_error": "In our tests on over 100 crystals, our DFT code's and VASP's mean charges of an element differed by 0.01 e in the median, and by about 0.3 e at most, in perchlorates, where our DFT code's match a calculation with all the electrons."}, "notes": ["Sites are numbered by element in the order of the structure's list, and are given only where an element's atoms differ by 0.05 e or more.", "A Bader charge is not an oxidation state: in a salt it's usually smaller, and in an alloy it also counts how the atoms share the space.", "Our own script averages the atoms' charges, and gives any maximum of the density on a bond between two like atoms of a non-metal or metalloid to those atoms.", "Electrons between the atoms, as in an electride, count as an atom's unless the density has a maximum there.", "The remaining notes are on the crystal's structure and ground state.", "Without a U, r²SCAN can turn an insulating sulfide or selenide with moments into a metal, as r²SCAN did GaV₄S₈ in our tests, though most such metals had no gap in HSE06 either.", "r²SCAN can give a metal moments that are too large, or that the real one lacks, and can choose the wrong order."], "caution": "The crystal's structure or ground state is in some doubt; see the notes after the results.", "structure": {"cell": {"a": 3.768, "b": 13.127, "c": 9.939}, "sites": [["Na", "4c", 0, 0.256, 0.25], ["Mn", "4c", 0, 0.5349, 0.25], ["Zr", "4a", 0, 0, 0], ["S", "4c", 0, 0.9254, 0.25], ["S", "8f", 0, 0.368, 0.5563]], "relaxed_in": "r²SCAN", "starting_structure": "a calculated one from the Alexandria database"}, "values": {"mean_charges_e": {"Na": 0.89, "Mn": 0.98, "Zr": 1.98, "S": -1.28}, "charges_of_unlike_sites_e": {"S1": -1.33, "S2": -1.26}, "mean_basin_volumes_Å3": {"Na": 10.1, "Mn": 12.2, "Zr": 13.3, "S": 29.1}}, "ground_state": {"method": "r²SCAN", "program": "our DFT code", "energy_above_hull_meV_per_atom": 76, "magnetic_order": "ferromagnetic", "kind_of_order_is_decided_in_this_method": false}, "notes_on_the_results": {"notes": ["The remaining notes are on the crystal's structure and ground state.", "The magnetic order is undecided, since the lowest states are too close to rank with confidence."]}, "run_times": {"this_property": ["Our DFT code, r²SCAN single point with Bader charges (12 atoms, 432 k-points, spin-polarised): 18 s on 16 vCPUs (AMD EPYC)."]}}